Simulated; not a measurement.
{"formula": "Cs6BrF5", "space_group": "C2/m", "property": "spin–orbit splittings at the band edges", "method": {"name": "r²SCAN with spin–orbit coupling", "program": "dft", "known_error": "In our tests on 11 semiconductors with no atom heavier than tellurium, r²SCAN's split-off energies were typically 5% under the measured ones (in Carrier and Wei, arXiv:cond-mat/0403409), while its gaps are usually too narrow, and its spin splittings have had only one test against measurement (Sakano et al., arXiv:1205.3005)."}, "notes": ["The bands, and so the gap, were made self-consistent with spin–orbit coupling, with no atom moved.", "The crystal has an inversion, which with time reversal keeps every level twofold, so no band's spins are split.", "Coordinates of k are in the reciprocal axes of the conventional cell.", "The remaining notes are on the crystal's structure and ground state.", "The gap of a halide in r²SCAN+rVV10 is typically 25 to 35% too narrow, by our tests."], "values": {"r²SCAN_gap_without_the_coupling_eV": 5.59, "r²SCAN_gap_with_the_coupling_eV": 5.51, "valence_top_at": "Γ", "conduction_bottom_at": "Γ", "valence_split_off_energy_eV": 0.29, "valence_spin_splitting_meV": 0, "valence_spin_splitting_coefficient_α_eV_Å": 0, "conduction_spin_splitting_meV": 0, "conduction_spin_splitting_coefficient_α_eV_Å": 0}, "structure": {"cell": {"a": 7.64, "b": 13.086, "c": 7.55, "beta": 110.1}, "sites": [["Cs", "4i", 0.2717, 0, 0.7216], ["Cs", "8j", 0.2188, 0.3133, 0.7405], ["Br", "2a", 0, 0, 0], ["F", "2d", 0, 0.5, 0.5], ["F", "4g", 0, 0.3287, 0], ["F", "4h", 0, 0.1571, 0.5]], "relaxed_in": "r²SCAN+rVV10", "starting_structure": "a calculated one from the Alexandria database"}, "ground_state": {"method": "r²SCAN+rVV10", "program": "dft", "energy_above_hull_meV_per_atom": 53, "magnetic_order": "none"}, "notes_on_the_results": {"notes": ["Without the coupling, the valence edge at the zone-boundary point k = (0, 1, 0) has three levels within 164 meV. With it, the second pair of levels there lies 93 meV lower than the first, and the third 360 meV lower. That fits one threefold level which the crystal field has split, with a split-off energy of 292 meV, though the levels' orbitals weren't examined.", "Without the coupling, the conduction edge isn't a threefold level that lies clear of the other bands, so it gets no split-off energy."]}, "run_times": {"this_property": ["r²SCAN single point, 2 runs (12 atoms): 10 s (3×3×3 k-mesh) and 27 s (5×5×5 k-mesh) on 4 vCPUs (Intel Xeon).", "r²SCAN single point with band energies (12 atoms, 3×3×3 k-mesh, bands at 77 k-points): 14 s on 16 vCPUs (Intel Xeon).", "r²SCAN single point with band energies (12 atoms, 3×3×3 k-mesh, bands at 29 k-points): 18 s on 4 vCPUs (Intel Xeon).", "r²SCAN+SOC single point with band energies (12 atoms, 3×3×3 k-mesh, with a search for the band edges over many further k-points): 23 s on 16 vCPUs (Intel Xeon).", "Together these used 14 vCPU-minutes."]}}